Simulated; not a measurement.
{"formula": "ScPtSb", "space_group": "F-43m", "property": "Seebeck coefficient against doping and temperature", "of": {"carriers": "holes"}, "method": {"name": "Boltzmann equation at a constant relaxation time, on r²SCAN's bands with spin–orbit coupling", "program": "The DFT code and BoltzTraP2 26.3.1", "known_error": "In our tests on 18 doped crystals with gaps under 1 eV in r²SCAN, it missed 76 measured coefficients by 24 μV/K in the median, and nine in ten by under 100."}, "notes": ["BoltzTraP2 interpolated the bands from 141 k-points that symmetry leaves distinct, and misses further points near the edges by about 1 meV.", "In an intermetallic compound of a transition metal, HSE06 can make the gap far too wide.", "The undoped values hang on the gap, and the coefficient above all on the assumption that electrons and holes have the same relaxation time. At 300 K they hold only for a perfect crystal, since a real one's defects can outnumber so few carriers. At 300 K the coefficient can be tens of μV/K off, since the sums count no state over 18 kT from the Fermi level.", "Each mass is that of one parabolic band with as many holes and the same conductivity or Seebeck coefficient. Those are of the holes alone, and count the undoped crystal's own among them.", "While one sign of carrier conducts, the coefficient depends on how the relaxation time changes with energy, and not on its length. The second set of values has scattering in proportion to the density of states, which in doped crystals missed measurements by more, nearly always falling short, and sometimes had the wrong sign.", "Doping only moves the Fermi level in the static crystal's bands, which is crude at 10²¹ per cm³. Phonon drag and polarons are left out, and whether the crystal can be so doped or so heated isn't calculated.", "The remaining notes are on the crystal's structure and ground state.", "With spin–orbit coupling a gap in r²SCAN is usually too narrow, so it needn't be nearer the real one than the gap without."], "caution": "Some of these results are doubtful; see the notes after them.", "structure": {"cell": {"a": 6.352}, "sites": [["Sc", "4a", 0, 0, 0], ["Pt", "4c", 0.25, 0.25, 0.25], ["Sb", "4b", 0.5, 0.5, 0.5]], "relaxed_in": "r²SCAN", "starting_structure": "a calculated one from the Materials Project"}, "values": {"net_doping_per_cm3": [1e+18, 1e+19, 1e+20, 1e+21], "seebeck_coefficient_microvolt_per_K": {"300 K": [426, 234, 85, 26], "600 K": [463, 327, 152, 53], "900 K": [185, 313, 202, 79]}, "seebeck_coefficient_with_scattering_by_density_of_states_microvolt_per_K": {"300 K": [370, 182, 47, 7], "600 K": [447, 267, 97, 16], "900 K": [341, 300, 138, 27]}, "conductivity_over_relaxation_time_1e18_per_ohm_m_s": {"300 K": [0.078, 0.77, 7.0, 49], "600 K": [0.082, 0.71, 6.6, 49], "900 K": [0.44, 0.81, 6.2, 48]}, "undoped_seebeck_coefficient_microvolt_per_K": {"300 K": 548, "600 K": 244, "900 K": 150}, "undoped_seebeck_coefficient_with_scattering_by_density_of_states_microvolt_per_K": {"300 K": 976, "600 K": 502, "900 K": 342}, "undoped_conductivity_over_relaxation_time_1e18_per_ohm_m_s": {"300 K": 4.2e-05, "600 K": 0.035, "900 K": 0.42}, "undoped_carriers_of_each_sign_per_cm3": {"300 K": 410000000000000.0, "600 K": 3.7e+17, "900 K": 4.7e+18}, "fermi_level_below_the_valence_band_top_eV": {"300 K": [-0.06, 0.0, 0.12, 0.44], "600 K": [-0.18, -0.06, 0.1, 0.43], "900 K": [-0.2, -0.14, 0.06, 0.42]}, "conductivity_mass_in_electron_masses": {"300 K": [0.36, 0.37, 0.4, 0.57], "600 K": [0.4, 0.4, 0.43, 0.58], "900 K": [0.43, 0.44, 0.46, 0.59]}, "seebeck_mass_in_electron_masses": {"300 K": [0.59, 0.6, 0.64, 0.88], "600 K": [0.63, 0.64, 0.67, 0.9], "900 K": [0.68, 0.68, 0.71, 0.92]}, "highest_power_factor_over_relaxation_time_1e10_W_per_m_K2_s": {"300 K": 5.3, "600 K": 15, "900 K": 30}, "doping_at_that_power_factor_per_cm3": {"300 K": 4e+19, "600 K": 2e+20, "900 K": 1e+21}, "seebeck_coefficient_at_that_power_factor_microvolt_per_K": {"300 K": 130, "600 K": 122, "900 K": 79}, "with_a_coefficient_of_at_least_100_microvolt_per_K": {"highest_power_factor_over_relaxation_time_1e10_W_per_m_K2_s": {"900 K": 30}, "doping_at_that_power_factor_per_cm3": {"900 K": 6e+20}, "seebeck_coefficient_at_that_power_factor_microvolt_per_K": {"900 K": 101}}, "gap_of_these_bands_eV": 0.59}, "ground_state": {"method": "r²SCAN", "program": "dft", "energy_above_hull_meV_per_atom": 0, "magnetic_order": "none"}, "notes_on_the_results": {"notes": ["The undoped crystal's own electrons and holes change the coefficient by 10 μV/K or more up to 10¹⁸ per cm³ at 600 K and up to 10¹⁹ at 900 K, and the second set's often at heavier doping and lower temperature too. Those values hang on the gap, and on giving electrons and holes the same relaxation time. HSE06 gives these bands a gap of 0.79 eV.", "The bands have a gap of 0.59 eV, against a gap of 0.75 eV without spin–orbit coupling.", "Within 0.3 eV of their top, the valence bands have maxima at Γ (one valley, shared by 2 bands).", "The highest power factor is sought among the dopings of 10¹⁷ to 10²¹ per cm³ that give the coefficient the carriers' own sign, and leave the Fermi level within 0.5 eV of the gap. At 900 K it is still rising at one of those limits. At 900 K its coefficient is under 100 μV/K in size, so the carriers' own conduction of heat would leave a poor thermoelectric.", "The remaining notes are on the crystal's structure and ground state.", "Without spin–orbit coupling, a narrow gap in r²SCAN of a compound of Sb, Te, Hg or Tl can be too wide as well as too narrow."]}, "run_times": {"this_property": ["r²SCAN+SOC single point with band energies, 4 runs (3 atoms, 7×7×7 k-mesh): from 8 s (bands at 6 k-points) to 17 s (bands at 98 k-points) on 4 vCPUs (AMD EPYC), summing to 52 s.", "BoltzTraP2, band interpolation and Boltzmann transport (3 atoms, 12 bands, 141 irreducible k-points): 20 s on 4 vCPUs (Intel Xeon).", "BoltzTraP2, band interpolation and search for valleys (3 atoms, 12 bands, 141 irreducible k-points): 24 s on 4 vCPUs (AMD EPYC).", "Together these used 6.4 vCPU-minutes."]}}